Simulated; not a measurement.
{"formula": "FePO4", "space_group": "C222_1", "property": "effective masses", "method": {"name": "r²SCAN+U without spin–orbit coupling or phonons, as the bare bands' conductivity masses, averaged over each edge's carriers at 300 K", "program": "The DFT code and BoltzTraP2 26.3.1"}, "notes": ["A carrier's mass is the harmonic mean over directions.", "The distance to the next band is the least at one k-point, among the states within 0.1 eV of the edge.", "The moments are held in their order, which a real crystal may have lost at 300 K. Another order, even of nearly the same energy, can halve or double a heavy mass.", "Values are capped at 50 mₑ. A heavier mass is only rough, and the interpolation's noise can make it far too light.", "These masses can depend strongly on the U, and with the same U two codes differed by a quarter in one of our tests. Real carriers in such a crystal may hop as small polarons, which are left out.", "Coordinates of k are in the reciprocal axes of the conventional cell.", "The remaining notes are on the crystal's structure and ground state.", "In our tests on oxides, the gap in r²SCAN with a U missed measured ones by 0.5 eV on average, and was about as often too wide as too narrow.", "r²SCAN+U can choose the wrong magnetic order, or give one to a crystal that really has none."], "caution": "Some of these results are doubtful; see the notes after them.", "structure": {"cell": {"a": 7.216, "b": 7.244, "c": 7.104}, "sites": [["Fe", "4a", 0.188, 0, 0], ["P", "4b", 0, 0.3155, 0.25], ["O", "8c", 0.0369, 0.1961, 0.0756], ["O", "8c", 0.169, 0.4378, 0.2906]], "relaxed_in": "r²SCAN+U (U = 2.5 eV on Fe)", "starting_structure": "a calculated one from the Alexandria database"}, "values": {"electron_mass_mₑ": 33, "electron_masses_by_direction_mₑ": {"along b": 20, "along a": 26, "along c": "over 50"}, "electron_density_of_states_mass_mₑ": 22, "effective_density_of_conduction_states_at_300_K_per_cm3": 2.6e+21, "conduction_bottom_at": "zone-boundary point k = (0, 1, 0)", "distance_to_the_next_conduction_band_of_its_spin_eV": 0.01, "hole_mass_mₑ": 3.1, "hole_masses_by_direction_mₑ": {"along a": 2.9, "along c": 3.2, "along b": 3.4}, "hole_density_of_states_mass_mₑ": 4.3, "effective_density_of_valence_states_at_300_K_per_cm3": 2.2e+20, "valence_top_at": "near k = (0, 0.8, 0.31)", "distance_to_the_next_valence_band_of_its_spin_eV": 0.11}, "ground_state": {"method": "r²SCAN+U", "program": "dft", "energy_above_hull_meV_per_atom": 27, "magnetic_order": "antiferromagnetic"}, "notes_on_the_results": {"notes": ["The conduction band comes within 0.02 eV of its bottom at a point near k = (0, 0.84, 0.29) too.", "Electrons, whose edge lies at the zone-boundary point k = (0, 1, 0): 19.5 mₑ along b, 25.9 along a and 490 along c, with a harmonic mean of 32.6. Their band comes within 0.02 eV of that edge at a point near k = (0, 0.84, 0.29), where the gap counts as direct. Their density-of-states mass, with all bands and valleys, is 21.8 mₑ. At the edge's own wavevector, the next band of its spin lies 0.10 eV higher. Among the states within 0.1 eV of the edge, that vertical distance falls to about 0.01 eV.", "The valence band comes within 0.02 eV of its top at a point near k = (0, 0.84, 0.29) too.", "The remaining notes are on the crystal's structure and ground state.", "The crystal lies 27 meV per atom above another structure of this formula, one from the Materials Project in space group P-1.", "Another structure of this formula, a measured one (COD 1518115) in space group P3_121, lies 10 meV per atom below the crystal."], "on_the_method": {"known_error": "We have no test on magnets or on bands as narrow as its electrons' and holes', whose masses depend strongly on the functional and the U, and whose real carriers often hop as small polarons."}}, "run_times": {"this_property": ["r²SCAN+U single point with band energies, 6 runs (12 atoms, 200 k-points, spin-polarised): from 22 s (bands at 2 k-points) to 53 s (bands at 320 k-points) on 16 vCPUs (Intel Xeon), summing to 3.9 min.", "BoltzTraP2, band interpolation and Boltzmann transport (12 atoms, 12 bands, 445 irreducible k-points): 12 s on 4 vCPUs (AMD EPYC).", "Together these used 63 vCPU-minutes."]}}